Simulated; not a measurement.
{"formula": "RbTlSbF5", "space_group": "Cmcm", "property": "Mössbauer parameters", "of": {"nucleus": "121Sb"}, "method": {"name": "r²SCAN", "program": "dft", "known_error": "In our tests its isomer shifts missed 16 measured ones by 0.5 mm/s on average, and its quadrupole couplings missed 83 measured ones of various elements, three of them Sb's, by 10% in the median."}, "notes": ["The parameters are for atoms at rest. Velocities are for the γ ray of 37.13 keV. The coupling is eQVzz, for the ground level's tabulated quadrupole moment Q of −543 mb (Stone, IAEA, INDC(NDS)-0833, 2021).", "The isomer shift is against InSb, from the density at the nucleus by a straight line that is fitted to the measured shifts of 16 sites. In our tests that line put InSb itself at +0.47 mm/s, and not at zero. How well it ranks similar crystals hasn't been tested.", "Spin–orbit coupling is left out, which can move the gradients at and beside Tl and Sb. In our tests it moved some heavy elements' by next to nothing, and Bi's in Bi₂Se₃ by over half.", "The remaining notes are on the crystal's structure and ground state.", "Without spin–orbit coupling, the gap in r²SCAN of a halide of Tl or Pb is typically about 10% too narrow.", "With spin–orbit coupling a gap in r²SCAN is usually too narrow, so it needn't be nearer the real one than the gap without."], "values": {"sites": {"Sb": {"isomer_shift_mm_per_s": -4.62, "quadrupole_coupling_mm_per_s": 13.68, "Vzz_1e21_V_per_m2": -31.2, "asymmetry": 0.13, "Vzz_axis": "along b (towards a neighbouring F)"}}}, "structure": {"cell": {"a": 6.347, "b": 13.572, "c": 6.943}, "sites": [["Rb", "4c", 0, 0.0594, 0.25], ["Tl", "4c", 0, 0.7454, 0.25], ["Sb", "4c", 0, 0.4116, 0.25], ["F", "4c", 0, 0.2672, 0.25], ["F", "16h", 0.2368, 0.3833, 0.048]], "relaxed_in": "r²SCAN", "starting_structure": "a calculated one, made by putting other elements into a structure from the Materials Project or the Crystallography Open Database and relaxing it with the learned potential PET-OMat"}, "ground_state": {"method": "r²SCAN", "program": "dft", "energy_above_hull_meV_per_atom": 20, "magnetic_order": "none"}, "notes_on_the_results": {"notes": ["By Löwdin's projections, Sb's valence shell holds 1.68 s and 1.63 p electrons, of which the p orbital along the axis of Vzz holds 0.73 electrons, and the two across it 0.45 each on average. These counts move charge from anions to cations, so they compare only between sites with like neighbours, and to about 0.03 electron. In our tests such counts followed large changes of a gradient, but not always those of about 10%. In a few test crystals an s electron was worth about −19 mm/s of shift, and a p electron +1.", "The remaining notes are on the crystal's structure and ground state.", "The crystal lies 20 meV per atom above another structure of this formula, one from our own calculations in space group Cmcm too but with its atoms arranged differently."]}, "run_times": {"this_property": ["r²SCAN single point with electric field gradients (16 atoms, 144 k-points): 38 s on 4 vCPUs (Intel Xeon).", "r²SCAN single point (16 atoms, 144 k-points): 38 s on 4 vCPUs (Intel Xeon).", "Together these used 5.1 vCPU-minutes."]}}